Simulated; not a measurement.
{"formula": "V2Pd9Cu", "space_group": "P4/mmm", "property": "relaxed structure and formation energy", "method": {"name": "r²SCAN", "program": "dft", "known_error": "On magnetic metals in our tests, it missed measured formation enthalpies by 0.08 eV per atom and volumes by 2% on average. Its competing phases and elements may have used any of our builds. Put on one zero, their energies agreed within 0.13 meV per atom in nine of ten, but about one magnetic run in fifty ended in another state."}, "notes": ["A learned potential took the relaxation's first steps, and DFT finished it. No distortion of lower symmetry was looked for, except any that an order of spins or orbitals brings, so the crystal may be unstable against one.", "The hull is built from a list of measured and predicted phases of these elements, in the same method. Most of those were relaxed by a learned potential and then loosely by DFT, which in a few left the potential's cell as it was.", "In our tests the cohesive energies of 22 transition metals missed by 0.4 eV per atom on average, and a compound carries its elements' errors in proportion.", "The states at the Fermi level are averaged over about 0.1 eV.", "A label such as Pd1 counts that element's sites, in the structure's order.", "The formation energy is relative to bcc V, fcc Pd (ferromagnetic in r²SCAN, unlike the real metal; the moments lower that metal by about 10 meV per Pd atom) and fcc Cu.", "Our list of phases has no other structure of this formula, so none was compared.", "r²SCAN can give a metal moments that are too large, or that the real one lacks, and can choose the wrong order."], "structure": {"cell": {"a": 3.851, "c": 11.647}, "sites": [["V", "2g", 0, 0, 0.3263], ["Pd", "1c", 0.5, 0.5, 0], ["Pd", "2e", 0, 0.5, 0.5], ["Pd", "2h", 0.5, 0.5, 0.3348], ["Pd", "4i", 0, 0.5, 0.1688], ["Cu", "1a", 0, 0, 0]], "relaxed_in": "r²SCAN", "before_relaxation": {"source": "a calculated one from the Alexandria database", "space_group": "P4/mmm", "cell": {"a": 3.9, "c": 11.645}, "sites": [["V", "2g", 0, 0, 0.3237], ["Pd", "1c", 0.5, 0.5, 0], ["Pd", "2e", 0, 0.5, 0.5], ["Pd", "2h", 0.5, 0.5, 0.3364], ["Pd", "4i", 0, 0.5, 0.1716], ["Cu", "1a", 0, 0, 0]]}}, "values": {"formation_energy_eV_per_atom": -0.219, "energy_above_hull_meV_per_atom": 6, "cohesive_energy_eV_per_atom": 4.4, "band_gap_eV": 0.0, "states_at_fermi_level_per_eV_per_atom": 1.0, "unenhanced_sommerfeld_coefficient_mJ_per_K2_per_mol_of_atoms": 2.36, "density_g_per_cm3": 10.8, "volume_Å3_per_atom": 14.4, "magnetic_order": "antiferromagnetic", "kind_of_order_is_decided_in_this_method": true, "net_moment_μB_per_formula_unit": 0.0, "dimensions_of_bonding": 3, "is_polar": false, "nearest_neighbours_Å": {"V–Pd": 2.66, "Pd–Cu": 2.72, "Pd–Pd": 2.72}, "neighbours": {"V": "12 Pd (4 at 2.66, 4 at 2.73 and 4 at 2.79 Å) [cuboctahedron]", "Pd1": "4 Cu at 2.72 Å and 8 Pd at 2.75 Å [cuboctahedron]", "Pd2": "8 Pd at 2.72 Å and 4 V at 2.79 Å [cuboctahedron]", "Pd3": "8 Pd (4 at 2.72 and 4 at 2.73 Å) and 4 V at 2.73 Å [cuboctahedron]", "Pd4": "2 V at 2.66 Å, 8 Pd (4 at 2.72, 2 at 2.73 and 2 at 2.75 Å) and 2 Cu at 2.75 Å [cuboctahedron]", "Cu": "12 Pd (4 at 2.72 and 8 at 2.75 Å) [cuboctahedron]"}, "shortest_distances_of_other_pairs_Å": {"V–Cu": 3.8, "V–V": 3.85, "Cu–Cu": 3.85}, "lowest_mixture_of_other_formulas": [{"formula": "VPd5", "space_group": "Cmmm", "share_of_atoms": 0.5, "formation_energy_eV_per_atom": -0.224, "structure_is_from": "Alexandria"}, {"formula": "VPd3", "space_group": "I4/mmm", "share_of_atoms": 0.333, "formation_energy_eV_per_atom": -0.278, "structure_is_from": "the Materials Project"}, {"formula": "PdCu", "space_group": "Pm-3m", "share_of_atoms": 0.167, "formation_energy_eV_per_atom": -0.124, "structure_is_from": "the Materials Project"}], "energy_above_that_mixture_meV_per_atom": 6}, "run_times": {"relaxation_and_ground_state": ["The learned potential PET-OMat, first guess at the structure, which DFT may not use (12 atoms): 6 s on 4 vCPUs (AMD EPYC).", "r²SCAN single point, 4 runs (12 atoms): from 16 s (256 k-points, light settings) to 62 s (256 k-points, spin-polarised, light settings) on 4 vCPUs (AMD EPYC), summing to 2.2 min.", "r²SCAN single point, 12 runs (spin-polarised): from 19 s (24 atoms, 128 k-points, light settings) to 57 s (24 atoms, 294 k-points) on 16 vCPUs (AMD EPYC), summing to 5.7 min.", "r²SCAN relaxation (12 atoms, 256 k-points, spin-polarised, 5 steps): 26 s on 16 vCPUs (AMD EPYC).", "r²SCAN single point with band energies (24 atoms, 294 k-points, bands at 72 k-points, spin-polarised): 68 s on 16 vCPUs (AMD EPYC).", "Together these used 2.1 vCPU-hours."]}}